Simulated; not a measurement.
{"material": "amorphous SiO₂/largely crystalline HfO₂ with an oxide layer of 75% Ga and 25% Pr", "family": "dipole layers between amorphous silica and largely crystalline hafnia", "design": {"dopant": "Ga", "codopant": "Pr", "share": 25}, "added_cations_1e14_per_cm2": {"Ga": 5.44, "Pr": 1.81}, "method": "Learned potentials made this structure. NEP89 quenched the two films, and PET-MAD relaxed them, and then, with every mass set to 25 u, melted the middle of the stack at 5000 K, held it at 3200 K for 4.5 ps, cooled it to 1400 K in 9 ps and then to 100 K, and relaxed it. r²SCAN in our DFT code at 500 eV (PAW, Γ point, dipole correction) then relaxed it for up to 12 steps, towards 0.12 eV/Å. Atoms tagged 0 stayed where the potentials put them, and those tagged 2 moved as one body. The undoped stacks' and crystalline oxides' values were calculated beforehand in our DFT code, with the same PAW files. A threshold shift is the vacuum step of a blank, which is the same stack with a layer of HfO₂, less this stack's. The learned potential is poor for open 4f shells, so it melted La in place of Pr, and only the DFT relaxation tells the two apart. There Pr is trivalent, with its 4f electrons held in the core, so their levels are left out of the gap.", "check_against_measurements": "This method missed its check: for six elements, differences between mean shifts were 0.32 V off, where 0.25 was allowed and predicting no change gives 0.44. That supports a large change's direction, and not its size. The other quantities are unchecked. No measured shift was compared for Ga. No measured shift was compared for Pr.", "limits": "There is no silicon channel, gate metal or fixed charge, and the layer was put at the interface by hand. The potentials have no explicit long-range electrostatics. PET-MAD's energies favour large dipoles more than r²SCAN's do, so it probably exaggerates differences between layers. The slab's free faces can set its gap. The melt's height is fixed by an assumed volume for each oxide, which the added thickness mostly repeats.", "note": "This is one small glass. Its step scatters from glass to glass by 0.6 to 1.2 V, depending on the layer, so only the mean of many is a prediction. A state's shares are as our DFT code divides it among the atoms, and another division would give other shares.", "caution": "Some of these results are doubtful; see the notes after them.", "zero_of_the_shifts": "The blank only adds HfO₂ to HfO₂, which should shift nothing, yet its vacuum step lies 0.26 ± 0.05 V from that of the stack with no layer, for an unknown cause. So the zero of these shifts is unsure by about that much, and those from the blank were mostly more negative than the measured ones. This layer's mean shift is negative from the blank and positive from the stack with no layer, so the calculation doesn't show which way it moves a threshold.", "threshold_shift_of_all_cells_V": {"mean": -0.034, "standard_error": 0.068, "cells": 127, "mean_from_the_stack_with_no_layer": 0.227}, "r2SCAN": {"vacuum_step_hafnia_less_silica_eV": -1.138, "slab_gap_eV": 3.974, "highest_filled_state_shares": {"Si": 0.0, "O": 0.95, "Hf": 0.05, "Ga": 0.0, "Pr": 0.0}, "lowest_empty_state_shares": {"Si": 0.05, "O": 0.57, "Hf": 0.07, "Ga": 0.26, "Pr": 0.05}, "threshold_shift_V": -0.388, "largest_force_left_eV_per_angstrom": 0.063, "dopants": {"Ga": {"effective_coordination_number": 3.96, "oxygen_bond_angstrom": 1.865, "share_of_its_oxygens_on_Si": 0.43, "share_of_its_oxygens_on_Hf": 0.52}, "Pr": {"effective_coordination_number": 5.45, "oxygen_bond_angstrom": 2.396, "share_of_its_oxygens_on_Si": 0.67, "share_of_its_oxygens_on_Hf": 0.17}}, "Si_O_Si_bridges": 42, "oxygens_on_one_Si": 12, "O_O_bonds": 0}, "structure_from_the_learned_potentials": {"cell_angstrom": [10.5, 10.5, 29.0], "elements": "Si Si O O Si O Si O Si Si O O O O O O Si O O Si O O Si O O O O O Si O O O O Si O O Si Si O O Si O Si Si O O Si Si O O O O O O Si O O O O O O O Si O O Si O Si Si O O Si O O O Hf Hf O Hf Hf O Hf Hf O O O O O O Hf O O O O O O O O O Hf Hf O O O Hf Hf O O O Hf O O O O Hf O Hf O O Hf Hf O Hf Hf Hf Hf O O O O O Hf O Hf O O O O O Hf O O O Hf Ga O O Ga Ga O O O Pr Ga Ga O O O Pr Ga O O O O", "tags": "10101111000111100010000110110000000110011110001110101001110001100001000111221222111212212211122122212112111212222121112212112121112222112121112211111111111111111111", "positions_angstrom": [[0.46, 3.002, 12.216], [3.743, 7.962, 6.27], [7.913, 5.769, 12.23], [6.683, 7.696, 8.165], [8.86, 5.133, 13.395], [1.243, 7.826, 9.61], [4.139, 1.215, 12.546], [2.715, 5.641, 9.322], [7.82, 4.75, 7.323], [2.595, 2.684, 7.6], [5.491, 1.182, 6.437], [1.804, 5.801, 16.309], [3.7, 5.298, 12.903], [6.24, 0.519, 18.154], [6.915, 9.94, 10.195], [7.615, 5.301, 8.842], [2.109, 6.927, 8.58], [10.08, 1.79, 8.436], [6.166, 6.773, 10.591], [6.416, 6.373, 9.05], [4.412, 10.348, 8.399], [3.906, 3.559, 7.919], [4.159, 0.345, 6.862], [7.426, 8.43, 12.279], [6.0, 7.571, 18.302], [9.396, 4.462, 7.16], [4.468, 2.823, 12.649], [4.893, 0.66, 11.152], [6.806, 7.455, 6.554], [1.114, 6.364, 7.448], [6.284, 1.548, 8.933], [2.072, 2.208, 9.036], [2.573, 7.153, 5.418], [4.028, 4.717, 9.04], [5.128, 5.672, 8.387], [0.146, 2.254, 10.827], [10.458, 8.809, 9.454], [6.64, 1.864, 7.368], [7.368, 5.939, 6.298], [1.967, 3.57, 12.097], [9.354, 0.748, 13.503], [7.852, 4.141, 14.243], [8.104, 9.459, 11.235], [9.496, 8.738, 6.626], [3.752, 9.564, 5.97], [1.523, 3.654, 6.926], [2.873, 7.117, 16.335], [0.689, 1.459, 9.533], [4.227, 4.108, 10.522], [0.493, 5.216, 5.23], [5.731, 6.83, 13.247], [6.892, 3.44, 7.09], [0.084, 1.838, 13.319], [9.544, 8.254, 8.187], [1.056, 6.641, 5.856], [9.309, 8.619, 10.56], [0.624, 10.316, 9.582], [10.048, 10.41, 14.793], [3.296, 7.754, 7.835], [2.926, 1.389, 6.709], [8.011, 1.134, 6.97], [9.008, 0.004, 12.111], [3.528, 3.991, 11.991], [10.473, 7.84, 5.673], [5.292, 7.533, 5.938], [9.605, 1.288, 6.942], [10.063, 10.273, 6.56], [5.559, 0.311, 9.688], [0.107, 3.94, 6.222], [7.954, 8.522, 6.083], [10.096, 2.412, 5.834], [6.822, 6.949, 12.066], [3.734, 1.228, 17.44], [6.925, 5.943, 16.31], [1.913, 4.004, 21.953], [8.633, 0.503, 23.335], [7.051, 2.478, 18.169], [4.631, 7.509, 21.759], [3.386, 0.506, 23.344], [6.047, 2.255, 22.234], [8.996, 10.255, 17.801], [1.79, 5.693, 18.612], [8.256, 7.275, 15.908], [9.884, 4.008, 21.748], [0.536, 2.104, 20.018], [9.882, 0.506, 21.752], [4.682, 2.259, 23.711], [3.313, 9.349, 19.158], [4.632, 0.509, 21.756], [0.8, 5.756, 22.234], [8.541, 2.077, 19.543], [8.254, 4.149, 18.103], [8.457, 9.151, 19.885], [9.881, 7.507, 21.749], [1.912, 7.508, 21.954], [9.266, 6.344, 14.393], [9.93, 2.258, 23.708], [7.49, 9.256, 23.758], [7.489, 5.751, 23.763], [7.211, 9.246, 18.207], [6.047, 9.256, 22.236], [3.281, 2.171, 19.805], [3.765, 3.454, 15.307], [2.239, 2.256, 23.77], [9.722, 7.506, 19.676], [9.773, 0.357, 19.634], [5.737, 5.763, 20.104], [2.24, 9.256, 23.769], [0.875, 0.362, 17.898], [3.384, 7.506, 23.346], [7.162, 0.505, 21.943], [4.632, 4.013, 21.759], [1.912, 0.506, 21.956], [0.565, 9.291, 20.084], [0.799, 2.255, 22.238], [5.815, 2.315, 19.983], [7.045, 5.763, 18.483], [5.742, 4.121, 18.161], [9.931, 9.252, 23.709], [8.636, 7.502, 23.335], [9.584, 3.955, 19.64], [7.488, 2.253, 23.757], [4.591, 0.562, 19.446], [4.481, 7.564, 19.614], [0.798, 9.255, 22.237], [1.837, 2.25, 18.336], [7.162, 4.006, 21.944], [0.472, 5.751, 20.159], [6.204, 2.543, 16.065], [3.228, 5.738, 20.004], [7.158, 7.504, 21.951], [3.384, 4.005, 23.345], [9.931, 5.753, 23.706], [8.635, 4.003, 23.333], [0.573, 4.012, 18.315], [7.318, 8.919, 16.165], [4.682, 5.756, 23.72], [8.78, 2.108, 16.634], [2.239, 5.756, 23.765], [4.378, 3.997, 19.654], [0.803, 7.509, 18.322], [8.498, 5.807, 19.936], [4.684, 9.258, 23.715], [6.045, 5.753, 22.242], [2.247, 3.987, 16.116], [2.605, 0.829, 12.393], [5.675, 9.317, 20.08], [1.726, 9.142, 18.223], [3.872, 7.082, 13.359], [3.99, 6.779, 15.234], [10.033, 4.275, 12.659], [7.933, 1.332, 13.898], [2.1, 10.176, 14.254], [7.826, 2.555, 15.165], [4.49, 1.782, 15.819], [4.421, 0.756, 14.182], [2.225, 8.62, 16.323], [8.616, 7.291, 17.869], [5.521, 4.845, 14.812], [9.926, 0.689, 16.511], [3.003, 4.018, 18.0], [2.786, 8.428, 13.155], [1.365, 2.406, 16.293], [3.431, 6.935, 17.857]]}, "structure_after_r2SCAN": {"cell_angstrom": [10.5, 10.5, 29.0], "elements": "Si Si O O Si O Si O Si Si O O O O O O Si O O Si O O Si O O O O O Si O O O O Si O O Si Si O O Si O Si Si O O Si Si O O O O O O Si O O O O O O O Si O O Si O Si Si O O Si O O O Hf Hf O Hf Hf O Hf Hf O O O O O O Hf O O O O O O O O O Hf Hf O O O Hf Hf O O O Hf O O O O Hf O Hf O O Hf Hf O Hf Hf Hf Hf O O O O O Hf O Hf O O O O O Hf O O O Hf Ga O O Ga Ga O O O Pr Ga Ga O O O Pr Ga O O O O", "tags": "10101111000111100010000110110000000110011110001110101001110001100001000111221222111212212211122122212112111212222121112212112121112222112121112211111111111111111111", "positions_angstrom": [[0.428, 2.936, 12.179], [3.743, 7.962, 6.27], [7.928, 5.711, 12.035], [6.683, 7.696, 8.165], [8.754, 5.011, 13.251], [1.252, 7.814, 9.615], [4.024, 1.049, 12.404], [2.722, 5.642, 9.327], [7.82, 4.75, 7.323], [2.595, 2.684, 7.6], [5.491, 1.182, 6.437], [1.594, 5.546, 16.0], [3.786, 5.167, 12.776], [5.98, 0.278, 17.856], [6.923, 9.865, 10.084], [7.615, 5.301, 8.842], [2.109, 6.927, 8.58], [10.08, 1.79, 8.436], [6.102, 6.776, 10.575], [6.416, 6.373, 9.05], [4.412, 10.348, 8.399], [3.906, 3.559, 7.919], [4.159, 0.345, 6.862], [7.403, 8.393, 12.223], [5.735, 7.312, 18.035], [9.396, 4.462, 7.16], [4.411, 2.647, 12.551], [4.88, 0.515, 11.089], [6.806, 7.455, 6.554], [1.114, 6.364, 7.448], [6.284, 1.548, 8.933], [2.072, 2.208, 9.036], [2.573, 7.153, 5.418], [4.028, 4.717, 9.04], [5.128, 5.672, 8.387], [0.122, 2.233, 10.78], [10.457, 8.772, 9.459], [6.64, 1.864, 7.368], [7.368, 5.939, 6.298], [1.935, 3.511, 12.102], [9.288, 0.658, 13.317], [7.682, 3.999, 13.998], [8.088, 9.376, 11.134], [9.496, 8.738, 6.626], [3.752, 9.564, 5.97], [1.523, 3.654, 6.926], [2.64, 6.87, 16.06], [0.695, 1.43, 9.519], [4.214, 4.001, 10.463], [0.493, 5.216, 5.23], [5.805, 6.706, 13.252], [6.892, 3.44, 7.09], [0.014, 1.758, 13.245], [9.544, 8.254, 8.187], [1.056, 6.641, 5.856], [9.307, 8.483, 10.548], [0.594, 10.288, 9.574], [9.94, 10.218, 14.542], [3.296, 7.754, 7.835], [2.926, 1.389, 6.709], [8.011, 1.134, 6.97], [9.021, -0.023, 11.886], [3.505, 3.851, 11.915], [10.473, 7.84, 5.673], [5.292, 7.533, 5.938], [9.605, 1.288, 6.942], [10.063, 10.273, 6.56], [5.571, 0.262, 9.633], [0.107, 3.94, 6.222], [7.954, 8.522, 6.083], [10.096, 2.412, 5.834], [6.831, 6.893, 12.019], [3.498, 0.987, 17.186], [6.671, 5.705, 16.076], [1.632, 3.729, 21.648], [8.352, 0.228, 23.03], [6.8, 2.218, 17.893], [4.35, 7.234, 21.454], [3.105, 0.23, 23.039], [5.766, 1.98, 21.929], [8.756, 9.985, 17.506], [1.525, 5.43, 18.319], [7.931, 7.09, 15.648], [9.603, 3.732, 21.444], [0.274, 1.838, 19.721], [9.602, 0.231, 21.448], [4.401, 1.983, 23.406], [3.049, 9.095, 18.858], [4.351, 0.234, 21.452], [0.519, 5.48, 21.93], [8.285, 1.812, 19.253], [7.995, 3.891, 17.823], [8.193, 8.901, 19.611], [9.6, 7.231, 21.444], [1.631, 7.232, 21.649], [9.135, 6.198, 14.274], [9.649, 1.983, 23.404], [7.209, 8.981, 23.453], [7.209, 5.476, 23.458], [6.935, 9.001, 17.935], [5.766, 8.98, 21.932], [3.014, 1.907, 19.533], [3.536, 3.197, 15.067], [1.959, 1.98, 23.465], [9.446, 7.25, 19.37], [9.505, 0.095, 19.342], [5.458, 5.489, 19.807], [1.96, 8.981, 23.464], [0.641, 0.104, 17.62], [3.104, 7.23, 23.041], [6.881, 0.23, 21.638], [4.351, 3.738, 21.454], [1.631, 0.23, 21.651], [0.305, 9.02, 19.775], [0.518, 1.98, 21.933], [5.552, 2.054, 19.687], [6.778, 5.504, 18.199], [5.48, 3.858, 17.86], [9.65, 8.976, 23.404], [8.355, 7.227, 23.03], [9.329, 3.7, 19.336], [7.208, 1.978, 23.453], [4.328, 0.304, 19.149], [4.211, 7.305, 19.319], [0.518, 8.979, 21.932], [1.588, 1.988, 18.062], [6.881, 3.73, 21.639], [0.197, 5.482, 19.849], [6.006, 2.343, 15.764], [2.947, 5.467, 19.72], [6.878, 7.228, 21.646], [3.104, 3.73, 23.04], [9.65, 5.478, 23.401], [8.354, 3.728, 23.029], [0.315, 3.747, 18.008], [6.977, 8.72, 15.908], [4.401, 5.481, 23.416], [8.568, 1.859, 16.395], [1.958, 5.481, 23.46], [4.116, 3.737, 19.356], [0.534, 7.244, 18.013], [8.232, 5.557, 19.642], [4.403, 8.983, 23.41], [5.764, 5.478, 21.937], [2.004, 3.721, 15.839], [2.486, 0.727, 12.156], [5.408, 9.063, 19.779], [1.455, 8.875, 17.94], [3.929, 6.966, 13.222], [3.85, 6.561, 15.055], [9.992, 4.194, 12.604], [7.836, 1.185, 13.664], [1.944, 9.926, 13.961], [7.67, 2.404, 14.928], [4.282, 1.556, 15.601], [4.22, 0.51, 14.005], [1.988, 8.372, 16.01], [8.337, 7.084, 17.584], [5.327, 4.57, 14.615], [9.727, 0.454, 16.262], [2.748, 3.76, 17.718], [2.81, 8.246, 12.884], [1.125, 2.138, 16.021], [3.148, 6.695, 17.598]]}, "notes_on_the_results": {"known_limit": "Where our DFT code holds a lanthanide's 4f shell in the core, it uses pslibrary's PAW files with an added f projector. That projector was set by agreement with VASP, so a repeat in VASP isn't wholly independent. "}, "run_times": ["melt and quench of 2 cells with the learned potential PET-MAD, 64 runs (164 atoms): 2,189 to 5,315 s each on 4 vCPUs (AMD EPYC, Intel Xeon).", "r²SCAN relaxation in our DFT code, 127 runs (164 atoms): 112 to 1,288 s each on 16 vCPUs (AMD EPYC, Intel Xeon).", "HSE06 single point in our DFT code, 4 runs (164 atoms): 423 to 804 s each on 16 vCPUs (AMD EPYC, Intel Xeon).", "r²SCAN relaxation in our DFT code (164 atoms): 599 s on 16 vCPUs (AMD EPYC)."]}